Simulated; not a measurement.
{"formula": "Ag2ZnSiSe4", "space_group": "I-4", "property": "phonon spectrum", "method": {"name": "harmonic phonons by finite displacements in r²SCAN", "program": "The DFT code for the forces and phonopy 4.13 for the interpolation, with our own scripts for the force constants and sums", "known_error": "In our tests of r²SCAN on insulators without moments, the highest optical frequency at Γ, without any longitudinal shift, was typically 1.3% from the measured one (91 crystals) and the entropy at 298 K 1.2% (62), with nine in ten within about 6 and 4%, but one soft polar mode was 30% too low."}, "notes": ["The force constants are from frozen waves at 4 distinct wavevectors, on a superlattice that is at least 11 Å across.", "The LO–TO splitting is from Born charges and ε∞ found by perturbation theory with r²SCAN.", "The optical frequencies at Γ are without the shift of the longitudinal modes.", "The sums over the modes are given whether or not the crystal survives to each temperature, and leave out anharmonicity and thermal expansion.", "An instability between the calculated wavevectors could be missed, as could a weak one to a uniform strain.", "The Debye temperature is that of a Debye spectrum with the same mean frequency, and can lie far from the usual one, which rests on the sound waves.", "The dispersion's lines are in the reciprocal axes of the conventional cell, and run from Γ up to the wave that doubles the primitive cell. A point with * is interpolated, which is least sure for the lowest branches, and can make a real mode imaginary. At ζ = 0 the longitudinal modes have their shift for that direction.", "Wavevectors q are in the reciprocal axes of the conventional cell.", "The remaining notes are on the crystal's structure and ground state.", "r²SCAN puts Cu's and Ag's filled d levels too high, so such a compound's gap is typically 0.6 to 1.1 eV too narrow, and can close."], "values": {"has_imaginary_modes": false, "highest_frequency_cm-1": 416, "optical_frequencies_at_gamma_cm-1": [22, 22, 51, 59, 85, 85, 128, 128, 140, 152, 158, 158, 166, 166, 211, 211, 212, 221, 388, 395, 395], "highest_longitudinal_frequency_at_gamma_cm-1": 413, "frequencies_at_zone_boundary_cm-1": {"q = (0, 0, 1)": [25, 25, 39, 45, 45, 48, 79, 79, 105, 119, 132, 132, 153, 153, 154, 155, 185, 195, 213, 213, 230, 406, 406, 406], "q = (1/2, 0, 1/2)": [27, 33, 40, 46, 53, 64, 75, 82, 105, 110, 116, 134, 144, 155, 159, 169, 177, 203, 210, 216, 228, 388, 403, 413], "q = (1/2, 1/2, 0)": [32, 32, 36, 40, 45, 49, 74, 80, 110, 122, 133, 143, 144, 147, 152, 165, 190, 192, 209, 212, 231, 401, 401, 416]}, "dispersion_cm-1": {"(ζ, 0, 0)": {"ζ = 0": [0, 0, 0, 22, 22, 51, 59, 85, 87, 128, 136, 140, 152, 158, 159, 166, 167, 211, 212, 219, 221, 388, 395, 413], "ζ = 1/4*": [20, 26, 28, 33, 47, 55, 64, 81, 85, 119, 129, 141, 151, 154, 159, 169, 170, 207, 212, 216, 226, 387, 398, 413], "ζ = 1/2*": [32, 35, 38, 43, 55, 64, 74, 84, 97, 110, 118, 137, 145, 155, 158, 170, 178, 200, 211, 216, 228, 389, 403, 411], "ζ = 3/4*": [30, 35, 40, 42, 50, 53, 77, 82, 107, 117, 125, 132, 145, 152, 158, 162, 184, 195, 213, 215, 228, 399, 406, 408], "ζ = 1": [25, 25, 39, 45, 45, 48, 79, 79, 105, 119, 132, 132, 153, 153, 154, 155, 185, 195, 213, 213, 230, 406, 406, 406]}, "(ζ, ζ, 0)": {"ζ = 0": [0, 0, 0, 22, 22, 51, 59, 85, 87, 128, 136, 140, 152, 158, 159, 166, 167, 211, 212, 219, 221, 388, 395, 413], "ζ = 1/8*": [15, 18, 27, 29, 36, 52, 61, 83, 86, 126, 129, 141, 151, 156, 158, 168, 170, 209, 212, 217, 225, 388, 398, 411], "ζ = 1/4*": [23, 31, 34, 36, 54, 60, 71, 77, 87, 113, 130, 141, 149, 152, 156, 172, 173, 205, 211, 215, 228, 390, 404, 409], "ζ = 3/8*": [30, 34, 35, 39, 50, 54, 73, 79, 102, 116, 132, 142, 146, 146, 154, 169, 181, 199, 209, 213, 230, 397, 403, 413], "ζ = 1/2": [32, 32, 36, 40, 45, 49, 74, 80, 110, 122, 133, 143, 144, 147, 152, 165, 190, 192, 209, 212, 231, 401, 401, 416]}, "(0, 0, ζ)": {"ζ = 0": [0, 0, 0, 22, 22, 51, 59, 85, 85, 128, 128, 152, 153, 158, 158, 166, 167, 211, 211, 218, 221, 395, 395, 406], "ζ = 1/4*": [10, 10, 25, 25, 27, 50, 60, 85, 85, 129, 129, 149, 153, 158, 158, 165, 169, 212, 212, 213, 225, 396, 396, 406], "ζ = 1/2*": [18, 18, 33, 33, 42, 48, 70, 82, 82, 130, 130, 141, 153, 156, 156, 161, 174, 206, 212, 212, 228, 400, 400, 406], "ζ = 3/4*": [23, 23, 41, 41, 41, 48, 80, 80, 91, 130, 132, 132, 153, 154, 154, 157, 181, 199, 213, 213, 229, 404, 404, 407], "ζ = 1": [25, 25, 39, 45, 45, 48, 79, 79, 105, 119, 132, 132, 153, 153, 154, 155, 185, 195, 213, 213, 230, 406, 406, 406]}}, "density_of_states": {"bin_width_cm-1": 25, "percent_of_modes": [1, 18, 8, 8, 8, 12, 13, 5, 11, 4, 0, 0, 0, 0, 0, 4, 8]}, "mean_frequency_cm-1": 156, "mean_frequency_by_element_cm-1": {"Ag": 71, "Zn": 140, "Si": 354, "Se": 153}, "debye_temperature_of_the_mean_frequency_K": 299, "widest_gap_cm-1": 156, "branch_groups": [{"branches": 21, "range_cm-1": [0, 231], "kinetic_energy_percent": {"Se": 55, "Ag": 29, "Zn": 14}}, {"branches": 3, "range_cm-1": [387, 416], "kinetic_energy_percent": {"Si": 84, "Se": 16}}], "zero_point_energy_meV_per_atom": 29.0, "vibrational_free_energy_meV_per_atom": {"50 K": 27, "100 K": 21, "200 K": -4, "298 K": -41, "600 K": -194, "1000 K": -457}, "vibrational_entropy_J_per_K_mol_atoms": {"50 K": 7.8, "100 K": 17.2, "200 K": 30.8, "298 K": 39.8, "600 K": 56.6, "1000 K": 69.2}, "isochoric_heat_capacity_J_per_K_mol_atoms": {"50 K": 10.1, "100 K": 16.9, "200 K": 21.8, "298 K": 23.4, "600 K": 24.5, "1000 K": 24.8}, "isochoric_specific_heat_at_298_K_J_per_g_K": 0.299, "mean_on_site_force_constant_N_per_m": {"Ag": 45, "Zn": 93, "Si": 228, "Se": 136}, "rms_displacement_along_one_axis_at_298_K_Å": {"Ag": 0.187, "Zn": 0.135, "Si": 0.105, "Se": 0.127}, "rms_displacement_along_one_axis_at_0_K_Å": {"Ag": 0.056, "Zn": 0.051, "Si": 0.049, "Se": 0.046}, "rms_displacement_by_axis_at_298_K_Å": {"Ag": {"c": 0.189, "perpendicular to c": 0.186}, "Zn": {"c": 0.136, "perpendicular to c": 0.135}, "Si": {"c": 0.107, "perpendicular to c": 0.104}, "Se": {"c": 0.139, "perpendicular to c": 0.121}}}, "structure": {"cell": {"a": 5.981, "c": 10.79}, "sites": [["Ag", "2a", 0, 0, 0], ["Ag", "2c", 0, 0.5, 0.25], ["Zn", "2b", 0, 0, 0.5], ["Si", "2d", 0, 0.5, 0.75], ["Se", "8g", 0.2096, 0.2645, 0.6295]], "relaxed_in": "r²SCAN", "starting_structure": "a calculated one, made by putting other elements into a structure from the Materials Project or the Crystallography Open Database and relaxing it with the learned potential PET-OMat"}, "ground_state": {"method": "r²SCAN", "program": "dft", "energy_above_hull_meV_per_atom": 6, "magnetic_order": "none"}, "notes_on_the_results": {"notes": ["The zone's boundary is listed only where a wave doubles the cell. The softest mode there has 67% of its kinetic energy on Ag and 32% on Se, and moves the atoms mostly perpendicular to c. Ag moves furthest."]}, "run_times": {"this_property": ["r²SCAN single point, 15 runs (8 atoms, 128 k-points): 22 to 34 s each on 4 vCPUs (AMD EPYC), summing to 7.7 min.", "r²SCAN single point, 44 runs (16 atoms, 64 k-points): 14 to 28 s each on 16 vCPUs (AMD EPYC), summing to 14 min.", "r²SCAN DFPT permittivity and Born charges with their ground state (8 atoms, 128 k-points, further k-points of its own for the field's response): 39 s on 16 vCPUs (AMD EPYC).", "phonopy, phonon spectrum and thermal properties from given force constants (8 atoms): 2 s on 4 vCPUs (Intel Xeon).", "phonopy, phonon density of states from given force constants (8 atoms): 1 s on 4 vCPUs (Intel Xeon).", "phonopy, phonon dispersion from given force constants (8 atoms): 1 s on 4 vCPUs (Intel Xeon).", "Together these used 4.4 vCPU-hours."]}}